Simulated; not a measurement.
{"film": "amorphous In–Zn oxide (In:Zn = 2:1)", "defect": "an added O₂ molecule", "series": "O₂ molecules in amorphous In–Zn oxide (In:Zn = 2:1), from site to site", "method": "Plane-wave PAW DFT in our DFT code, at the one k-point (¼, ¼, ¼) and at the film's own fixed lattice. r²SCAN found the structures, with the middle of a smooth cutoff at 330 eV in the searches and then at 540 eV. HSE06, DD-PBE0 and HISS are single points at those structures, at 510 eV. DD-PBE0 has 1/ε∞ = 0.246 of exact exchange, by the film's calculated ε∞, and HISS is a double range-separated hybrid. An even number of electrons was relaxed without spin, and then tested for a lower magnetic state in r²SCAN, but not in the hybrids. \"HSE06, relaxed\" is no single point, but has each structure converged again in HSE06. At each charge DFT relaxed starting structures about the site. Where a first round of those gave a form of the wanted sort, with an even number of electrons, a learned potential proposed more. The lowest form of that sort was taken, which needn't be the lowest in the cell. Where hops were searched, it then settled, step by step, into any lower minimum that it reaches with its charge kept, either over less than 0.2 eV or, if that minimum is no hop away, by a way no higher than its lowest hop. The film wasn't annealed about it. The two added O stay bonded: as a molecule at 0, a superoxide at −1 and a peroxide at −2. Unlike other even forms, the molecule was relaxed with spin, as a triplet, and has to keep at least 1.4 of its spin of 2 on its own atoms. Two separate added O may lie lower, and so may the charge −4, as two oxide ions. The first starts lay within about 3.5 Å of the chosen O, and were followed wherever they relaxed to. No dispersion correction was added, which would lower a molecule's energy in the film. Its turning and rattling are treated as harmonic vibrations, which is crude in a wide void. A formation energy has the Fermi level at the same method's conduction edge, counts O from ½O₂ at rest, and has Kumagai and Oba's correction for a charge's images. A level (q/q′) is the Fermi level at which those charges' lowest forms tie. Unless they say otherwise, levels are counted from the same method's conduction edge in the perfect cell, with its atoms at rest, so a positive one is in the band. The valence edge is that cell's highest filled level, and a level under it means that the holes would rather be in the band. Two charges' forms may lie at different places, and what is calculated from both then includes the energy of that move. The edges are from a 2×2×2 mesh through Γ. Electrons that spread over more than a quarter of the atoms are the band's, and give no value. Atoms' charges and spins, lengths and harmonic wavenumbers are r²SCAN's, the last with all but the defect's own atoms held. A free energy adds the ideal gases, those atoms' modes and an O₂'s spin states, less the chosen O's three modes for each O of the film that those atoms include or replace, and no other change in the film's vibrations or edges. To see whether the glass itself had relaxed, each of r²SCAN's forms was undone and relaxed, which can miss a gain. A form one hop away wasn't, and may include one. It's the end of a hop that was recorded, and others may end lower. In, Ga and Zn count as bonded to O, F or N within 2.65, 2.35 and 2.5 Å, and to Cl within 0.35 more. Two anions are bonded within 2.1 Å, or 2.3 with Cl. A metal's count of O leaves out an added O₂. Its bond to O is broken or made if it passes that length by 0.15 Å on both sides. Coordinates are in Å from the middle of the defect's anions, or from the O that has most of a lone hole, as are a form's distances to the chosen site and to other forms. The film's change leaves out any atom that is added or taken out, with its bonds.", "film's_making": "The film is modelled by 8 cubic, periodic and stoichiometric cells of 168 atoms, with no surface and no hydrogen of their own. A learned potential cooled each from a melt, at 30 K/ps from 1,900 to 700 K, at no pressure. Most compositions were cooled more slowly, but those like this one then tend to crystallise. r²SCAN relaxed the cells to zero pressure, though a cube keeps a shear stress of about 1 GPa, and aged them: it put a vacancy (neutral, and +2) or a proton at each O, or a hydride beside each metal atom, relaxed, undid that and relaxed again, and kept any form that was over 0.04 eV lower with no O–O or metal–metal bond. A wider search can still find lower ones. A sputtered or ALD film isn't made so, and its structure may differ.", "known_errors": "At 30 sites of ten such defects in three compositions, r²SCAN's search was repeated with up to twice the starts and other random shakes. Of their 55 forms, 51 kept their energy within 0.05 eV. The other four differed by 0.3 to 0.5 eV (20 to 35% of r²SCAN's mean gap), two each way, so a search can miss a lower form. In cells four times as large, relaxed again in r²SCAN at the lower cutoff and with no new search, 55 formation energies moved by 0.13 eV, and 39 levels by 0.12 (root mean squares; both about 9% of that gap). Those of charged added O, of two holes and of two trapped electrons moved by up to 0.5. At the same structures, 16 r²SCAN levels differed in VASP by 0.04 eV, and 47 formation energies by 0.08 (root mean squares; 3 and 6% of that gap). From each method's conduction edge, 27 two-electron levels of added O, and of N, F or Cl in an O's place, lay on average 0.60 eV higher in r²SCAN than in the RPA with G₀W₀'s edge, and 0.42 higher in HSE06 (20 and 14% of G₀W₀'s gap). DD-PBE0's and HISS's differed from the RPA's by 2 and 4% of it (root mean squares).", "lab_check": "No energy or level of this defect in an amorphous film was compared with a measurement, so those and their trends with composition are unchecked. We found no sound measured energy of a peroxide of In, Ga or Zn. In crystals, the enthalpies of making Li₂O₂, SrO₂ and BaO₂ from their metals' oxides and O₂ were compared with measured ones, at 298 K and with r²SCAN's harmonic modes. HSE06's were too high by 0.29 eV for each added O (a root mean square; 49% of their size), which misses our bar of 0.2 eV, DD-PBE0's by 49%, HISS's by 41% and r²SCAN's by 27%. HSE06's changes between metals were off by 17% of the measured changes, within our bar of 50%. HSE06's gap of amorphous InGaZnO₄ is 21% under measured ones, and DD-PBE0's and HISS's are 8 to 9% over.", "cell": {"atoms": "In48 Zn24 O96", "side_Å": 13.0, "film's_density_g/cm³": 6.48}, "site": "cell 2, site 106, an O that was chosen beside its cell's widest void", "cell's_gap_eV": {"r²SCAN": 0.71, "HSE06": 1.81, "DD-PBE0": 2.46, "HISS": 2.69, "HSE06, relaxed": 1.94}, "calculated_static_permittivity_in_the_correction": 14.2, "charges": [{"charge": "0", "starting_structures": "28, of which 5 shared their charge with a band, or had another spin on the molecule", "it_is": "a triplet O₂ molecule", "bonds": ["O–O at 1.218 Å"], "its_anions": [{"atom": "O", "its_metals_(and_how_many_O_each_has)": "none", "Bader_charge_e": -0.09, "spin": 0.88}, {"atom": "O", "its_metals_(and_how_many_O_each_has)": "none", "Bader_charge_e": -0.08, "spin": 0.89}], "from_the_chosen_site_Å": 4.04, "film's_change": {"furthest_move": "O by 1.28 Å", "move_over_0.5_Å": "2 O and 2 Zn", "bonds_broken": "1 In–O and 2 Zn–O", "bonds_made": "1 In–O and 3 Zn–O"}, "its_own_atoms'_wavenumbers_cm⁻¹": [1454, 187, 175, 153, 100, 58], "formation_energy_eV": {"r²SCAN": 0.88, "HSE06": 1.22, "DD-PBE0": 1.21, "HISS": 0.97, "HSE06, relaxed": 1.26}, "to_add_for_a_free_energy_eV": {"against": "0.2 bar of O₂", "100 °C": 0.59}}, {"charge": "−1", "starting_structures": "14", "it_is": "a superoxide ion", "bonds": ["O–O at 1.337 Å"], "its_anions": [{"atom": "O", "its_metals_(and_how_many_O_each_has)": "In at 2.36 Å (5 O), Zn at 2.41 Å (4 O)", "Bader_charge_e": -0.4, "spin": 0.45}, {"atom": "O", "its_metals_(and_how_many_O_each_has)": "Zn at 2.30 Å (4 O), In at 2.35 Å (5 O), Zn at 2.48 Å (4 O)", "Bader_charge_e": -0.46, "spin": 0.39}], "from_the_chosen_site_Å": 4.37, "film's_change": {"furthest_move": "O by 1.42 Å", "move_over_0.5_Å": "1 O", "bonds_broken": "1 In–O", "bonds_made": "1 In–O"}, "its_own_atoms'_wavenumbers_cm⁻¹": [1080, 408, 318, 244, 201, 127], "formation_energy_eV": {"r²SCAN": 0.21, "HSE06": 0.46, "DD-PBE0": 0.16, "HISS": -0.16}, "of_which_the_images'_correction_in_r²SCAN_eV": 0.07, "to_add_for_a_free_energy_eV": {"against": "0.2 bar of O₂", "100 °C": 0.7}}, {"charge": "−2", "starting_structures": "40", "it_is": "a peroxide ion", "bonds": ["O–O at 1.513 Å"], "its_anions": [{"atom": "O", "its_metals_(and_how_many_O_each_has)": "In at 2.22 Å (5 O), Zn at 2.27 Å (4 O), Zn at 2.29 Å (4 O)", "Bader_charge_e": -0.72}, {"atom": "O", "its_metals_(and_how_many_O_each_has)": "Zn at 2.21 Å (4 O), In at 2.25 Å (5 O), In at 2.44 Å (5 O)", "Bader_charge_e": -0.72}], "from_the_chosen_site_Å": 4.65, "film's_change": {"furthest_move": "O by 1.77 Å", "move_over_0.5_Å": "1 O", "bonds_broken": "1 In–O", "bonds_made": "2 In–O"}, "its_own_atoms'_wavenumbers_cm⁻¹": [792, 476, 383, 278, 246, 193], "formation_energy_eV": {"r²SCAN": -0.18, "HSE06": -0.06, "DD-PBE0": -0.66, "HISS": -1.09}, "of_which_the_images'_correction_in_r²SCAN_eV": 0.34, "to_add_for_a_free_energy_eV": {"against": "0.2 bar of O₂", "100 °C": 0.74}}], "between_the_charges'_forms_in_r²SCAN_Å": {"0 and −1": 5.8, "0 and −2": 6.1, "−1 and −2": 0.3}, "levels_from_the_conduction_edge_eV": {"(0/−2)": {"r²SCAN": -0.53, "HSE06": -0.64, "DD-PBE0": -0.93, "HISS": -1.03}, "(0/−1)": {"r²SCAN": -0.67, "HSE06": -0.75, "DD-PBE0": -1.05, "HISS": -1.12}, "(−1/−2)": {"r²SCAN": -0.39, "HSE06": -0.53, "DD-PBE0": -0.82, "HISS": -0.93}}, "correlation_energy_U,_the_second_electron's_level_less_the_first's_eV": {"r²SCAN": 0.28, "HSE06": 0.23, "DD-PBE0": 0.23, "HISS": 0.19}, "stablest_of_these_charges_at_the_conduction_edge,_before_any_hop": {"r²SCAN": "−2", "HSE06": "−2", "DD-PBE0": "−2", "HISS": "−2"}, "those_methods_agree_on_it": true, "notes": ["At charge −1, relaxing in HSE06 led to another structure, with a move of 0.7 Å, so that has no value.", "At charge −2, relaxing in HSE06 led to another structure, with a move of 0.7 Å, so that has no value.", "HSE06's relaxation of the perfect film moved an atom by 0.8 Å, so its formation energies may include a change of the film's own."], "note_on_the_runs": "A run of rough relaxations has up to four, with the time of all and the steps of the longest.", "run_times": ["rough r²SCAN relaxations of a search, in our DFT code, 7 runs (170 atoms): 592 to 1,362 s each on 8 vCPUs (AMD EPYC).", "rough r²SCAN relaxations of a search, in our DFT code, 29 runs (168 to 170 atoms): 47 to 4,074 s each on 4 vCPUs (AMD EPYC, Intel Xeon).", "relaxations with a learned potential, and not DFT, 2 runs (170 atoms): 7 to 8 s each on one shared H100.", "r²SCAN relaxation and single point, in our DFT code (170 atoms): 1,086 s on 16 vCPUs (Intel Xeon).", "single points in HSE06, DD-PBE0, HISS, with the search for lower states, in our DFT code, 3 runs (170 atoms): 79 to 312 s each on one H100.", "HSE06 relaxation and single point, in our DFT code, 3 runs (170 atoms): 25 to 61 s each on one H100.", "r²SCAN force constants by finite differences, in our DFT code, 4 runs (168 to 170 atoms): 218 to 2,155 s each on 8 vCPUs (AMD EPYC, Intel Xeon).", "r²SCAN relaxation and single point, in our DFT code, 4 runs (168 to 170 atoms): 164 to 592 s each on 8 vCPUs (AMD EPYC).", "the molecule O₂ in each method, in our DFT code (2 atoms): 246 s on 8 vCPUs (AMD EPYC).", "single points in HSE06, DD-PBE0, HISS, with the search for lower states, in our DFT code (168 atoms): 50 s on one H200.", "HSE06 relaxation and single point, in our DFT code (168 atoms): 26 s on one H200.", "single points in r²SCAN, HSE06, DD-PBE0, HISS, with the search for lower states, in our DFT code (168 atoms): 145 s on one H200.", "single points in HSE06, with the search for lower states, in our DFT code (168 atoms): 40 s on one H200."]}